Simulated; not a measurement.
{"formula": "Cs2Pb2UTe6", "space_group": "C2/m", "property": "band gap", "method": {"name": "HSE06, without phonons or spin–orbit coupling, but for the values that name the coupling", "program": "dft", "known_error": "In our three tests on gaps that end in an empty f level, HSE06 without spin–orbit coupling lay 0 to 1.1 eV above the measured optical gap."}, "notes": ["HSE06's band edges were sought on its k-mesh, at points where the ground state's bands lie at or near their edges, and where its own levels pointed to a narrower gap. So a place that symmetry doesn't fix is usually taken from those bands, and is only rough.", "The change that spin–orbit coupling makes to the gap is from HSE06 made self-consistent with it.", "Coordinates of k are in the reciprocal axes of the conventional cell."], "structure": {"cell": {"a": 7.853, "b": 13.614, "c": 9.345, "beta": 108.07}, "sites": [["Cs", "4g", 0, 0.1754, 0], ["Pb", "4h", 0, 0.329, 0.5], ["U", "2c", 0, 0, 0.5], ["Te", "4i", 0.237, 0, 0.312], ["Te", "8j", 0.2259, 0.1502, 0.6941]], "relaxed_in": "r²SCAN+rVV10", "starting_structure": "a calculated one from the Alexandria database"}, "values": {"band_gap_eV": 1.37, "gap_type": "indirect", "valence_top_at": "zone-boundary point k = (0, 0, 0.5)", "conduction_bottom_at": "near k = (0.33, 1, −0.33)", "least_direct_gap_eV": 1.44, "least_direct_gap_at": "zone-boundary point k = (0, 0, 0.5)", "band_gap_with_spin_orbit_eV": 1.05, "least_direct_gap_with_spin_orbit_eV": 1.13}, "ground_state": {"method": "r²SCAN+rVV10", "program": "dft", "energy_above_hull_meV_per_atom": 97, "band_gap_eV": 0.65, "band_gap_with_spin_orbit_eV": 0.49, "magnetic_order": "none"}, "notes_on_the_results": {"notes": ["The coupling changes the ground state's gap by at most a third, and on average narrows its direct gaps by under a third of the least one, so the bands are taken not to be inverted by it."]}, "run_times": {"this_property": ["HSE06 single point with band energies (11 atoms, 36 k-points, bands at 3 k-points): 2.8 min on 32 vCPUs (Intel Xeon).", "HSE06 single point with band energies, 2 runs (11 atoms): 1.7 min (12 k-points, bands at 4 k-points) and 3.0 min (3×3×3 k-mesh, bands at 5 k-points) on 16 vCPUs (Intel Xeon).", "HSE06+SOC single point with band energies (11 atoms, 3×3×3 k-mesh, bands at 2 k-points): 24 min on 16 vCPUs (Intel Xeon).", "Together these used 9.1 vCPU-hours."]}}